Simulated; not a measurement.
{"formula": "Ba3Ga2N4", "space_group": "Pnna", "property": "Bader charges", "method": {"name": "r²SCAN, with Bader's analysis of the density", "program": "our DFT code", "known_error": "In our tests on over 100 crystals, our DFT code's and VASP's mean charges of an element differed by 0.01 e in the median, and by about 0.3 e at most, in perchlorates, where our DFT code's match a calculation with all the electrons."}, "notes": ["A Bader charge is not an oxidation state: in a salt it's usually smaller, and in an alloy it also counts how the atoms share the space.", "Our own script averages the atoms' charges, and gives any maximum of the density on a bond between two like atoms of a non-metal or metalloid to those atoms.", "The remaining notes are on the crystal's structure and ground state.", "The gap in r²SCAN is typically 20 to 30% too narrow, by our tests."], "values": {"mean_charges_e": {"Ba": 1.38, "Ga": 1.43, "N": -1.75}, "mean_basin_volumes_Å3": {"Ba": 24.7, "Ga": 10.6, "N": 17.2}}, "structure": {"cell": {"a": 6.209, "b": 10.491, "c": 10.063}, "sites": [["Ba", "4c", 0.25, 0, 0.094], ["Ba", "8e", 0.1103, 0.1557, 0.413], ["Ga", "4c", 0.25, 0, 0.7701], ["Ga", "4d", 0.6638, 0.25, 0.25], ["N", "8e", 0.0217, 0.0963, 0.6716], ["N", "8e", 0.1406, 0.647, 0.6282]], "relaxed_in": "r²SCAN", "starting_structure": "a measured one from the Crystallography Open Database"}, "ground_state": {"method": "r²SCAN", "program": "our DFT code", "energy_above_hull_meV_per_atom": 0, "magnetic_order": "none"}, "run_times": {"this_property": ["Our DFT code, r²SCAN single point with Bader charges (36 atoms, 60 k-points): 17 s on 16 vCPUs (AMD EPYC)."]}}